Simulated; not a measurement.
{"formula": "Ti3Ni", "space_group": "Pm-3n", "property": "altermagnetism and spin splitting", "method": {"name": "r²SCAN", "program": "dft", "known_error": "Its classing of a given order agreed with a second analysis for all 137 antiferromagnets in our tests, so it is as sure as the calculated order and structure."}, "caution": "Some of these results are doubtful; see the notes after them.", "structure": {"cell": {"a": 4.926}, "sites": [["Ti", "6c", 0.25, 0, 0.5], ["Ni", "2a", 0, 0, 0]], "relaxed_in": "r²SCAN", "starting_structure": "a calculated one from the Alexandria database"}, "values": {"is_altermagnet": false, "largest_spin_moment_within_a_sphere_μB": 0.37, "best_other_order_less_best_altermagnet_meV_per_magnetic_atom": -2.7}, "ground_state": {"method": "r²SCAN", "program": "dft", "energy_above_hull_meV_per_atom": 31, "magnetic_order": "antiferromagnetic", "kind_of_order_is_decided_in_this_method": false}, "notes_on_the_results": {"notes": ["In the calculated order, spins are opposed in 1/3 of the Ti–Ti pairs at 2.46 Å and in 2/3 at 3.02 Å. The real crystal's pattern can be another.", "It isn't an altermagnet, since a translation takes one spin's atoms to the other's, which makes the two spins' bands the same at every k-point. Of the orders that were searched, the best altermagnet lies within 4 meV per Ti of it, which is too close to rank. That compares the best order of each sort on the structure and k-points of the search's rougher runs, and so leaves out what each gains by relaxing.", "The remaining notes are on the crystal's structure and ground state.", "The magnetic order is undecided, since the lowest states are too close to rank with confidence. DFT often gives a metal weak moments that the real one lacks, so this one's may not be real.", "In its magnetic order, a distortion strains the crystal by up to 1.1%, which is averaged out in the structure that is given."]}}